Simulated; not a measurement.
{"formula": "La2Ni3AuSi4", "space_group": "P-4m2", "property": "electric field gradients and quadrupole couplings", "method": {"name": "r²SCAN", "program": "our DFT code", "known_error": "These runs use's own PAW data, which differ from the ground state's."}, "notes": ["The gradients are for atoms at rest. Vzz is the tensor's principal value of largest size. A coupling is the size of eQVzz/h, for the isotope's tabulated quadrupole moment Q (Stone, IAEA, INDC(NDS)-0833, 2021). A site's number counts its element's sites in the structure's order.", "Spin–orbit coupling is left out, which can move the gradients at and beside Au. In our tests it moved some heavy elements' by next to nothing, and Bi's in Bi₂Se₃ by over half."], "caution": "Some of these results are doubtful; see the notes after them.", "structure": {"cell": {"a": 4.141, "c": 9.829}, "sites": [["La", "2g", 0, 0.5, 0.2592], ["Ni", "1a", 0, 0, 0], ["Ni", "2g", 0, 0.5, 0.615], ["Au", "1b", 0.5, 0.5, 0], ["Si", "1c", 0.5, 0.5, 0.5], ["Si", "1d", 0, 0, 0.5], ["Si", "2g", 0, 0.5, 0.8584]], "relaxed_in": "r²SCAN", "starting_structure": "a guess, made by putting other elements into a known structure and scaling its cell"}, "values": {"sites": {"La": {"Vzz_1e21_V_per_m2": 4.01, "asymmetry": 0.22, "isotope": "139La", "quadrupole_coupling_size_MHz": 20.0, "highest_NQR_line_MHz": 4.26}, "Ni1": {"Vzz_1e21_V_per_m2": -0.49, "asymmetry": 0.0, "isotope": "61Ni", "quadrupole_coupling_size_MHz": 1.93, "highest_NQR_line_MHz": 0.967}, "Ni2": {"Vzz_1e21_V_per_m2": -0.9, "asymmetry": 0.01, "isotope": "61Ni", "quadrupole_coupling_size_MHz": 3.52, "highest_NQR_line_MHz": 1.76}, "Au": {"Vzz_1e21_V_per_m2": -7.7, "asymmetry": 0.0, "Vzz_axis": "along c", "isotope": "197Au", "quadrupole_coupling_size_MHz": 102, "highest_NQR_line_MHz": 50.9}, "Si1": {"Vzz_1e21_V_per_m2": -3.84, "asymmetry": 0.0}, "Si2": {"Vzz_1e21_V_per_m2": -3.88, "asymmetry": 0.0}, "Si3": {"Vzz_1e21_V_per_m2": -0.8, "asymmetry": 0.24}}}, "ground_state": {"method": "r²SCAN", "program": "our DFT code", "energy_above_hull_meV_per_atom": 24, "magnetic_order": "none"}, "notes_on_the_results": {"notes": ["By Löwdin's projections in our DFT code, Au's d orbitals hold 9.50 electrons, and dxy + dx²−y² − (dxz + dyz)/2 − dz² is +0.03, with z along the axis of Vzz. These counts move charge from anions to cations, so they compare only between sites with like neighbours, and to about 0.03 electron. A positive imbalance makes Vzz more positive, but uneven p orbitals, which aren't counted, often outweigh it.", "The gradient at Au is less sure than the known error says. Those of linear gold(I) were 11 to 38% too small, and those of square-planar gold(III) up to 1.9 mm/s off, most of all where the measured one is near zero.", "The gradient at Ni1 and Ni2 is less sure than the known error says. In our repeats of gradients over 0.3 × 10²¹ V/m² that passed our other checks, our DFT code's and VASP's sizes differed by over a quarter at 17 of 48 sites of Ni, against 4% of the sites of most other elements.", "At La, Ni1, Ni2, Si1, Si2 and Si3, a coarser mesh of k-points may change the gradient by up to a quarter, or by 0.04 × 10²¹ V/m² where it is small."]}, "run_times": {"this_property": ["Our DFT code, r²SCAN single point with electric field gradients (10 atoms, 2,352 k-points): 2.2 min on 4 vCPUs (Intel Xeon).", "Our DFT code, r²SCAN single point with electric field gradients on a coarser k-mesh as a check (10 atoms, 1,152 k-points): 1.9 min on 4 vCPUs (Intel Xeon).", "Our DFT code, r²SCAN single point (10 atoms, 576 k-points): 50 s on 4 vCPUs (AMD EPYC).", "Together these used 20 vCPU-minutes."]}}